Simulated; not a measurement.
{"formula": "CaAg6Sn6", "space_group": "Immm", "property": "relaxed structure and formation energy", "method": {"name": "r²SCAN", "program": "dft", "known_error": "On alloys and other crystals with few anions or none in our tests, it missed measured formation enthalpies by 0.05 eV per atom and volumes by 1.5% on average. Its competing phases and elements may have used any of our builds. Put on one zero, their energies agreed within 0.13 meV per atom in nine of ten, but about one magnetic run in fifty ended in another state."}, "notes": ["A learned potential took the relaxation's first steps, and DFT finished it. No distortion of lower symmetry was looked for, except any that an order of spins or orbitals brings, so the crystal may be unstable against one.", "The values with spin–orbit coupling rest on a further run, with no atom moved. All the others leave it out.", "The hull is built from a list of measured and predicted phases of these elements, in the same method. Most of those were relaxed by a learned potential and then loosely by DFT, which in a few left the potential's cell as it was.", "In our tests the cohesive energies of 22 transition metals missed by 0.4 eV per atom on average, and a compound carries its elements' errors in proportion.", "The states at the Fermi level are averaged over about 0.1 eV.", "A label such as Ag1 counts that element's sites, in the structure's order.", "The formation energy is relative to fcc Ca, fcc Ag and grey Sn.", "Our list of phases has no other structure of this formula, so none was compared.", "r²SCAN puts grey tin, the reference for Sn, about 0.1 eV per atom too far below white tin, the metal (against the real difference in Mehl et al., arXiv:2010.07168). So a metal's formation energy can be about 0.1 eV too high for each Sn atom, as our fit to measured intermetallics also finds, with a wide scatter. That changes its energy above the hull only where elemental Sn is a competing phase."], "values": {"formation_energy_eV_per_atom": -0.054, "energy_above_hull_meV_per_atom": 76, "cohesive_energy_eV_per_atom": 3.04, "band_gap_eV": 0.0, "states_at_fermi_level_per_eV_per_atom": 0.33, "unenhanced_sommerfeld_coefficient_mJ_per_K2_per_mol_of_atoms": 0.77, "density_g_per_cm3": 8.04, "volume_Å3_per_atom": 22.25, "magnetic_order": "none", "formation_energy_with_spin_orbit_eV_per_atom": -0.052, "band_gap_with_spin_orbit_eV": 0.0, "states_at_fermi_level_with_spin_orbit_per_eV_per_atom": 0.33, "dimensions_of_bonding": 3, "is_polar": false, "nearest_neighbours_Å": {"Ag–Sn": 2.93, "Sn–Sn": 2.94, "Ca–Sn": 3.33}, "neighbours": {"Ca": "8 Sn (2 at 3.33, 4 at 3.38 and 2 at 3.40 Å) and 12 Ag (8 at 3.80 and 4 at 3.82 Å)", "Ag1": "6 Sn (2 at 2.93, 2 at 2.94 and 2 at 3.08 Å), 4 Ag at 2.95 Å and 2 Ca at 3.82 Å", "Ag2": "6 Sn (2 at 2.94, 2 at 2.95 and 2 at 3.09 Å), 4 Ag at 2.95 Å and 2 Ca at 3.80 Å", "Sn1": "1 Sn at 2.94 Å, 6 Ag (2 at 3.08 and 4 at 3.09 Å) and 1 Ca at 3.33 Å", "Sn2": "6 Ag (2 at 2.93 and 4 at 2.94 Å), 1 Ca at 3.40 Å and 3 Sn at 3.42 Å", "Sn3": "6 Ag (2 at 2.94 and 4 at 2.95 Å), 3 Sn (1 at 3.33 and 2 at 3.42 Å) and 2 Ca at 3.38 Å"}, "lowest_mixture_of_other_formulas": [{"formula": "Ag", "share_of_atoms": 0.385}, {"formula": "Sn", "share_of_atoms": 0.385}, {"formula": "CaAgSn", "space_group": "P-6m2", "share_of_atoms": 0.231, "formation_energy_eV_per_atom": -0.564, "structure_is_by_analogy": true}], "energy_above_that_mixture_meV_per_atom": 76}, "structure": {"cell": {"a": 5.893, "b": 9.605, "c": 10.219}, "sites": [["Ca", "2a", 0, 0, 0], ["Ag", "4h", 0, 0.2475, 0.5], ["Ag", "8k", 0.25, 0.25, 0.25], ["Sn", "4g", 0, 0.3469, 0], ["Sn", "4i", 0, 0, 0.3328], ["Sn", "4j", 0.5, 0, 0.1627]], "relaxed_in": "r²SCAN", "before_relaxation": {"source": "a calculated one from the Alexandria database", "space_group": "Immm", "cell": {"a": 5.876, "b": 9.79, "c": 10.298}, "sites": [["Ca", "2a", 0, 0, 0], ["Ag", "4h", 0, 0.2545, 0.5], ["Ag", "8k", 0.25, 0.25, 0.25], ["Sn", "4g", 0, 0.3472, 0], ["Sn", "4i", 0, 0, 0.3374], ["Sn", "4j", 0.5, 0, 0.1671]]}}, "notes_on_the_results": {"notes": ["The relaxed crystal is itself among the listed phases, one from Alexandria.", "No lower state came from starting with parallel spins."]}, "run_times": {"relaxation_and_ground_state": ["The learned potential PET-MAD, first guess at the structure, which DFT may not use (13 atoms): 12 s on 4 vCPUs (Intel Xeon).", "r²SCAN single point, 2 runs (13 atoms): 12 s (144 k-points, light settings) and 18 s (32 k-points, spin-polarised) on 4 vCPUs (AMD EPYC).", "r²SCAN single point, 3 runs (13 atoms): from 12 s (144 k-points, spin-polarised, light settings) to 13 s (320 k-points) on 16 vCPUs (AMD EPYC), summing to 38 s.", "r²SCAN relaxation, 2 runs (13 atoms, 5 steps): 11 s (144 k-points) and 25 s (320 k-points) on 16 vCPUs (AMD EPYC).", "r²SCAN single point with band energies (13 atoms, 160 k-points, bands at 136 k-points): 20 s on 16 vCPUs (AMD EPYC).", "r²SCAN single point with density of states (13 atoms, 75 k-points, 600-point k-mesh for the density of states): 14 s on 16 vCPUs (AMD EPYC).", "r²SCAN+SOC single point with density of states (13 atoms, 75 k-points, 600-point k-mesh for the density of states): 47 s on 16 vCPUs (AMD EPYC).", "Together these used 44 vCPU-minutes."]}}